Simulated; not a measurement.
{"material": "amorphous Si₆₀Al₁₈Zr₁₃Mg₉ oxide", "family": "silicate glasses and oxynitrides", "design": {"base": "Si", "second": "Al", "second_percent": 18, "third": "Zr", "third_percent": 13, "fourth": "Mg", "fourth_percent": 9, "nitrogen": 0}, "nominal_atomic_percent": {"Al": 6.38, "Mg": 3.19, "O": 64.54, "Si": 21.28, "Zr": 4.61}, "method": "One cell of this glass, which learned potentials quenched from the melt and DFT then relaxed. One cell's values scatter about the glass's. Springs kept the hot anions from pairing. So fast a quench leaves more disorder than a real glass has, and the composition may really crystallise or unmix. VASP then calculated the cells in r²SCAN+rVV10 at one k-point, without spin. A cell counts as relaxed if no force is over 0.15 eV/Å. A learned potential proposes how the ions follow a strain or a field, and directions in which it slides are pinned. That can leave one cell's modulus a fifth too high. The moduli are Voigt's averages, an upper bound. Neighbours are counted within 1.32 times the cation's usual distance to its three nearest anions, and their means are over the cations. The mean bond length averages each kind of bond's median. The formation energy is from the elements' crystals and molecules, whose runs had their own cutoff and k-meshes, with no correction. The electrons' responses are plain r²SCAN's. The spectrum is of independent electrons on a finer mesh, with the empty bands raised by HSE06's shift. Tauc's line is fitted where α is 30,000 to 200,000 per cm, and no gap is given where it ends well below the cells' lowest transitions. The index is at 633 nm, from ε∞ in a finite field, with that spectrum's dispersion.", "check_against_measurements": {"summary": "Against measurements on dense films and bulk glasses of oxides and oxynitrides, this method's mean error, and its root-mean-square error in a change, were: density 1% low and 5% (45 cases); Young's modulus 18% low and 21% (29 cases); index 1% high and 3% (34 cases); dielectric constant κ 3% low and 37% (76 cases); Tauc gap 13% low and 23% (31 cases, and 1 with no value). Over amorphous materials of all sorts, they were 1% high and 2% for 50 bond lengths, and 1% high and 13% for 53 coordination numbers. No formation energy or thermal conductivity was compared.", "properties": {"density": {"bar": "met", "least_change_taken_as_resolved": "12%"}, "Young's modulus": {"bar": "missed, with an error in a change of 21% (23% among films), against a bar of 11% and 64% for predicting no change", "least_change_taken_as_resolved": "26%"}, "refractive index": {"bar": "missed, with an error in a change of 4.1% among films, against a bar of 3.5% and 19% for predicting no change", "least_change_taken_as_resolved": "7%"}, "dielectric constant κ": {"bar": "missed, with an error in a change of 37% (45% among films), against a bar of 15% and 90% for predicting no change", "least_change_taken_as_resolved": "45%"}, "Tauc gap": {"bar": "missed, with an error in a change of 23%, against a bar of 9% and 39% for predicting no change", "least_change_taken_as_resolved": "26%"}, "mean bond length": {"bar": "missed, with an error in a change of 2.7% among films, against a bar of 2% and 22% for predicting no change", "least_change_taken_as_resolved": "4%"}, "mean coordination number": {"bar": "missed, with an error in a change of 13% (15% among films), against a bar of 10% and 69% for predicting no change", "least_change_taken_as_resolved": "17%"}}}, "atoms_in_the_cell": {"Al": 6, "Mg": 3, "O": 64, "Si": 21, "Zr": 5}, "density_g_per_cm3": 2.865, "youngs_modulus_gpa": 86.04, "mean_coordination": 4.371, "mean_bond_length_angstrom": 1.777, "formation_energy_ev_per_atom": -3.091, "static_dielectric_constant": 6.083, "refractive_index": 1.612, "tauc_gap_ev": 6.223, "bulk_modulus_gpa": 54.284, "shear_modulus_gpa": 34.81, "electronic_dielectric_constant": 2.558, "hse06_gap_between_levels_at_gamma_ev": 5.178, "failures": [], "structure_from_the_learned_potential": {"cubic_cell_side_angstrom": 11.057, "positions_angstrom": {"Al": [[1.158, 1.897, 4.788], [8.144, 5.526, 5.962], [10.438, 4.198, 5.306], [4.836, 10.951, 9.549], [1.45, 4.769, 3.364], [8.627, 8.492, 3.775]], "Mg": [[2.714, 7.864, 3.851], [0.116, 6.877, 5.986], [5.852, 1.263, 4.471]], "O": [[5.055, 9.539, 8.42], [2.496, 1.288, 5.841], [0.766, 5.05, 10.283], [6.732, 10.961, 9.578], [9.348, 9.958, 4.357], [2.871, 9.926, 6.932], [4.369, 0.051, 0.202], [5.119, 5.004, 3.334], [1.024, 8.898, 2.945], [5.438, 10.914, 2.776], [2.725, 6.0, 3.07], [4.883, 11.049, 5.74], [0.149, 0.411, 10.585], [9.544, 3.744, 8.778], [8.476, 1.815, 10.099], [10.696, 2.462, 5.431], [0.763, 6.899, 1.237], [4.983, 2.984, 10.369], [1.991, 3.312, 4.242], [1.372, 3.505, 7.397], [2.875, 11.025, 9.299], [6.882, 3.09, 8.464], [7.655, 4.303, 10.57], [7.788, 6.601, 7.378], [6.7, 2.984, 3.739], [4.055, 7.146, 7.508], [5.939, 8.86, 1.107], [4.294, 3.673, 7.927], [6.53, 4.952, 5.575], [0.502, 0.461, 3.984], [5.35, 7.429, 9.953], [2.004, 7.636, 5.626], [0.616, 4.395, 1.871], [9.93, 8.35, 7.102], [8.143, 4.303, 2.059], [2.911, 8.497, 9.282], [7.179, 6.521, 0.723], [8.742, 10.696, 0.422], [7.454, 9.246, 6.867], [9.538, 9.814, 9.275], [9.982, 11.048, 6.903], [8.968, 1.936, 3.394], [6.707, 1.106, 0.864], [2.51, 2.438, 11.021], [4.754, 2.926, 5.13], [0.363, 5.437, 4.554], [8.628, 7.304, 5.175], [3.221, 5.342, 5.904], [9.68, 5.684, 0.493], [4.378, 8.477, 3.271], [5.066, 1.219, 8.334], [9.667, 7.837, 2.561], [10.874, 9.186, 0.571], [2.693, 10.219, 4.36], [3.582, 4.419, 1.216], [0.761, 9.654, 8.321], [2.048, 0.018, 1.918], [7.395, 0.85, 5.773], [6.991, 8.881, 3.511], [1.348, 6.301, 7.599], [4.467, 2.093, 1.756], [8.818, 4.326, 4.58], [9.946, 5.256, 6.646], [4.628, 6.66, 1.273]], "Si": [[4.419, 8.054, 8.791], [1.496, 10.449, 3.274], [8.167, 5.224, 0.724], [10.107, 10.282, 10.731], [11.025, 8.166, 1.818], [2.329, 9.756, 8.428], [2.696, 6.643, 6.709], [3.256, 10.899, 5.731], [5.722, 4.09, 4.522], [5.657, 9.182, 2.723], [5.253, 0.726, 1.404], [8.253, 3.357, 3.355], [10.294, 9.806, 7.838], [5.818, 7.364, 0.467], [3.901, 3.036, 0.527], [4.057, 5.554, 2.261], [8.189, 3.276, 9.45], [8.355, 7.922, 6.718], [5.31, 2.809, 8.772], [0.226, 5.428, 0.702], [7.665, 0.586, 10.732]], "Zr": [[0.221, 4.702, 8.396], [6.439, 10.879, 7.186], [9.389, 0.673, 5.02], [2.027, 0.588, 0.039], [3.119, 3.463, 6.35]]}}, "structure_relaxed_by_dft": {"cubic_cell_side_angstrom": 11.013, "positions_angstrom": {"Al": [[1.161, 1.891, 4.782], [8.098, 5.503, 5.946], [10.388, 4.184, 5.288], [4.786, 10.925, 9.506], [1.456, 4.756, 3.365], [8.613, 8.441, 3.771]], "Mg": [[2.697, 7.852, 3.834], [0.122, 6.852, 5.976], [5.832, 1.256, 4.452]], "O": [[5.039, 9.521, 8.377], [2.495, 1.276, 5.827], [0.82, 4.997, 10.249], [6.678, 10.981, 9.552], [9.354, 9.888, 4.365], [2.838, 9.863, 6.896], [4.319, 0.05, 0.198], [5.104, 4.993, 3.298], [1.023, 8.864, 2.922], [5.364, 10.863, 2.79], [2.709, 5.995, 3.054], [4.878, 11.004, 5.729], [0.093, 0.423, 10.516], [9.523, 3.694, 8.743], [8.448, 1.835, 10.154], [10.654, 2.455, 5.421], [0.792, 6.872, 1.21], [4.981, 2.966, 10.347], [1.994, 3.295, 4.222], [1.375, 3.455, 7.377], [2.845, 10.972, 9.25], [6.875, 3.016, 8.427], [7.61, 4.335, 10.493], [7.747, 6.563, 7.381], [6.675, 2.969, 3.701], [4.064, 7.118, 7.452], [5.905, 8.863, 1.098], [4.302, 3.726, 7.916], [6.493, 4.929, 5.555], [0.507, 0.464, 3.971], [5.381, 7.407, 9.89], [1.991, 7.615, 5.602], [0.596, 4.376, 1.888], [9.889, 8.303, 7.065], [8.128, 4.304, 2.032], [2.922, 8.441, 9.253], [7.189, 6.543, 0.732], [8.668, 10.63, 0.448], [7.432, 9.227, 6.857], [9.456, 9.758, 9.234], [9.971, 11.011, 6.884], [8.958, 1.925, 3.354], [6.647, 1.11, 0.916], [2.481, 2.447, 10.929], [4.736, 2.9, 5.103], [0.365, 5.42, 4.55], [8.557, 7.258, 5.162], [3.209, 5.307, 5.851], [9.669, 5.663, 0.445], [4.392, 8.394, 3.293], [4.985, 1.236, 8.286], [9.641, 7.767, 2.555], [10.821, 9.141, 0.554], [2.702, 10.165, 4.328], [3.549, 4.427, 1.189], [0.746, 9.558, 8.326], [2.044, 0.024, 1.888], [7.38, 0.857, 5.732], [6.994, 8.872, 3.485], [1.36, 6.261, 7.569], [4.388, 2.086, 1.764], [8.779, 4.31, 4.556], [9.897, 5.23, 6.633], [4.624, 6.647, 1.237]], "Si": [[4.432, 8.024, 8.738], [1.5, 10.414, 3.25], [8.15, 5.23, 0.701], [10.026, 10.235, 10.689], [10.991, 8.124, 1.803], [2.311, 9.688, 8.396], [2.699, 6.611, 6.666], [3.255, 10.842, 5.709], [5.693, 4.073, 4.488], [5.637, 9.147, 2.727], [5.18, 0.719, 1.416], [8.229, 3.345, 3.32], [10.249, 9.751, 7.813], [5.819, 7.365, 0.454], [3.863, 3.034, 0.519], [4.038, 5.558, 2.236], [8.162, 3.256, 9.428], [8.304, 7.885, 6.71], [5.289, 2.806, 8.745], [0.252, 5.398, 0.695], [7.606, 0.602, 10.739]], "Zr": [[0.234, 4.666, 8.372], [6.434, 10.874, 7.176], [9.365, 0.668, 4.995], [1.973, 0.598, 0.011], [3.124, 3.433, 6.349]]}}, "run_times": ["melt and quench on the learned potential PET-MAD-S 1.6 (with VASP's single points, to correct its pressure), 6 runs (96 to 101 atoms): 2,696 to 6,719 s each on 4 vCPUs (AMD EPYC, Intel Xeon).", "r²SCAN+rVV10 relaxation in VASP, 6 runs (96 to 101 atoms): 297 to 882 s each on 16 vCPUs (AMD EPYC, Intel Xeon).", "r²SCAN response to a field in VASP, 4 runs (96 to 99 atoms): 1,029 to 1,917 s each on 16 vCPUs (AMD EPYC).", "r²SCAN response to a field in VASP (again, by damped steps, as the Born charges had missed their sum rule) (99 atoms): 2,568 s on 16 vCPUs (AMD EPYC).", "r²SCAN+rVV10 force constants in VASP, 4 runs (96 to 99 atoms): 370 to 912 s each on 16 vCPUs (AMD EPYC, Intel Xeon).", "r²SCAN+rVV10 elastic constants in VASP, 6 runs (96 to 101 atoms): 657 to 1,467 s each on 16 vCPUs (AMD EPYC, Intel Xeon).", "HSE06 levels in VASP, 4 runs (96 to 99 atoms): 139 to 175 s each on 16 vCPUs (AMD EPYC).", "r²SCAN optical spectrum in VASP, 4 runs (96 to 99 atoms): 580 to 753 s each on 16 vCPUs (AMD EPYC)."]}